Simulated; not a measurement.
{"formula": "Ac2Ir5B4", "space_group": "Fmmm", "property": "optical response and colour of a metal", "method": {"name": "r²SCAN", "program": "dft", "known_error": "In our tests on 21 metals, its reflectance near 633 nm missed the measured one by 4 percentage points in the median, but by 19 to 28 in copper, TiN and AuAl₂, and in an earlier test by 38 in VN."}, "notes": ["The spectrum is that of independent particles, without local fields or spin–orbit coupling. The free electrons' damping isn't calculated, but taken as 0.1 eV. The transitions between bands are smeared by 0.1 eV, and their lifetimes, which would smooth peaks and dips, are left out.", "A reflectance is a flat surface's at normal incidence, and the colour is that of its mirror reflection in daylight. They and ε are means over polarisations. The film is free-standing and has that mean ε, and the sunlight is AM1.5G. The sphere is far smaller than the wavelength, and a value for a range is a mean over photon energy. The dip is the lowest clear local minimum from 390 to 750 nm, and its place is only rough.", "The lowest plasmon is taken as the first energy at which ε₁ rises through zero with an ε₂ under 2, or under 5 if that zero is sharp. The strongest peak of energy loss can lie far higher. Over 8 eV ε₁ often grazes zero, so the plasmon can be many eV wide, and another zero could have counted. Its energy hasn't been tested against measurement."], "structure": {"cell": {"a": 5.606, "b": 10.321, "c": 11.433}, "sites": [["Ac", "8i", 0, 0, 0.3555], ["Ir", "4a", 0, 0, 0], ["Ir", "8e", 0.25, 0.25, 0], ["Ir", "8f", 0.25, 0.25, 0.25], ["B", "16m", 0, 0.1641, 0.1279]], "relaxed_in": "r²SCAN", "starting_structure": "a calculated one, made by putting other elements into a structure from the Materials Project or the Crystallography Open Database and relaxing it with the learned potential PET-OMat"}, "values": {"unscreened_plasma_energy_of_free_electrons_eV": 2.8, "least_unscreened_plasma_energy_over_polarisations_eV": 1.64, "polarisation_of_plasmon_and_onset": "along b", "lowest_plasmon_eV": 14.63, "interband_onset_eV": null, "reflectance_percent": {"450 nm": 43, "550 nm": 51, "633 nm": 53, "650 nm": 53}, "permittivity_at_633_nm": {"ε1": 9.7, "ε2": 22}, "dip_in_reflectance": {"wavelength_nm": 740, "reflectance_percent": 48}, "interband_ε2": {"0.5 eV": 5.9, "0.75 eV": 16, "1 eV": 18, "1.25 eV": 20, "1.5 eV": 23, "2 eV": 21, "3 eV": 13, "5 eV": 9.8}, "colour_CIELAB": {"L*": 77, "a*": -2, "b*": 8, "C*": 8}, "sunlight_absorbed_by_an_opaque_piece_percent": 50, "daylight_through_a_10_nm_film_percent": 23, "width_of_hyperbolic_range_eV": 0.12, "absorption_of_a_small_sphere_in_water_um2_per_um3": {"400 to 700 nm": 13, "700 to 1350 nm": 3.7}, "mean_interband_ε2_from_800_to_2500_nm": 18}, "ground_state": {"method": "r²SCAN", "program": "dft", "energy_above_hull_meV_per_atom": 2, "magnetic_order": "none"}, "notes_on_the_results": {"notes": ["The free electrons' plasma energy is 2.80 eV (2.0 along a, 4.1 along b and 1.6 along c). The plasmon is given for light polarised along b, where the crystal conducts best. That polarisation's ε₁ first rises through zero at 0.59 eV, but with an ε₂ of 30 that is too damped to count as a plasmon. The lowest zero that is sharp, or has little loss, is the plasmon at 14.63 eV.", "Up to 8 eV, the mean ε₂ of the transitions between bands has a local peak of 23 at 1.4 eV. For light polarised along b, the ε₂ of the transitions between bands is already over 1 at 0.3 eV, the lowest energy that is looked at, so no onset is given. A clear window, in which it stays under 1 just above the plasmon, is looked for only where the plasmon lies under 5 eV.", "At 633 nm, by axis, ε is 9.6 + 22i along a, −2.7 + 21i along b and 22 + 23i along c. Depending on the polarisation, it reflects 51% along a, 57% along b and 52% along c, a contrast of 6 points.", "The absorption of a small sphere of it in water has no strong, clear peak between 0.5 and 5 eV, but rises to 37 μm² per μm³ by 5 eV. The sphere's plasmon needs ε₁ near −3.5 and a small ε₂.", "From 0.36 eV to 0.48 eV the crystal is hyperbolic: ε₁ is negative for one polarisation and positive for another, and in both larger in size than ε₂. The loss matters least at 0.41 eV, where ε is 11 + 8.0i along a, −55 + 27i along b and 13 + 6.1i along c. Its lower end is set by the positive ε₁, and just beyond it ε is 6.8 + 7.6i along c. Its upper end is set by the negative ε₁, and just beyond it ε is −22 + 22i along b."]}, "run_times": {"this_property": ["r²SCAN single point with independent-particle optics (11 atoms, 8×8×8 k-mesh, 100 empty bands, k·p interpolation between the k-points): 47 min on 4 vCPUs (Intel Xeon)."]}}